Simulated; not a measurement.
{"case": "Sb in place of Si at the interface of PdSi(001) on Si(111)", "method": "The results below are calculated by density functional theory, and not measured. Each follows the name of its functional. The learned potential PET-MAD relaxed 222 starting structures. From its lowest and displacements of the best, r²SCAN in our DFT code (PAW, 500 eV, Gaussian smearing of 0.1 eV) relaxed 26 to 0.02 eV/Å on a shifted 3×2 k-mesh, and gave the listed sites' values on 6×4. The slab has a dipole correction. Its two ends are held, at the distance that PET-MAD's relaxation or else the clean cell gave, unless r²SCAN's stress across it was over 0.3 GPa and so reset that. HSE06, also in our DFT code, ran on the whole cell at r²SCAN's structures. Its value is its difference from r²SCAN on 3×2, added to r²SCAN's. Taking that on 2×1 instead moves the energies and shifts that are given by up to 0.02 eV. For 5 of HSE06's sites our DFT code warned that a state with a gap or unpaired electrons might lie lower, which wasn't pursued. Band edges are the bulk crystal's in the same functional, placed in the cell by the potential at its atoms. For the lower density, only each region's lowest site, and any undistorted rival of a distorted one, were relaxed again by r²SCAN in a wider cell, with spin where they had it and values on 3×3. The meshes leave a change of under about 0.03 eV between the densities unresolved. A site has spin only where a moment is given. Nothing has spin–orbit coupling.", "check_against_measurements": "This method failed its check against measurements: r²SCAN missed 14 segregation and partition energies at silicides and germanides by 0.46 eV (root mean square), against 0.28 eV for guessing zero, though nearly all of those rest on one study each and about half weren't at equilibrium. Its shifts at the lowest site missed 22 measured changes in the effective barrier, mostly at unknown densities of dopant, by 0.26 eV, against 0.29 eV for guessing no change, and had the right sign for only 11 of the 15 that were 0.1 eV or more. No measurement tested the segregation energy from the semiconductor's interior, which site is lowest, the barriers themselves, or any value in HSE06 or at the lower density.", "numerical_checks": "In 24 cases at contacts, r²SCAN single points in VASP came within 0.08 eV of our DFT code's for one segregation energy each and any shift, and a finer k-mesh moved those by up to 0.04 eV. A longer search found no lower site for that energy but for a form of Se in Si that only a dense sheet can take. A slab thinner by a fifth moved four dopants' energies at one contact by up to 0.07 eV from the semiconductor's interior and 0.13 eV from the metal's.", "limits": "This is one ordered interface at 0 K, with one dopant atom in each cell. It has no steps, dislocations, vacancies, clusters or second phases, which can dominate a real sample, and nothing tests whether so much of the dopant would dissolve.", "interface": "Calculated figures here are r²SCAN's, unless another method is named. PdSi (MnP type, space group Pnma, with a = 5.58, b = 3.45 and c = 6.13 Å before straining) is laid with its (001) face on Si(111), and its [1 0 0] direction along the semiconductor's [1 −1 0]. The semiconductor has r²SCAN's own lattice, and the contact is strained to fit it, by +3.5% along that direction and −3.4% across it. This orientation was picked because it fits a small cell, and needn't be the one in which a real film grows. The Si ends in a plane of 6 Si. The next plane has 6 Si, and the one over it 4 Pd. At the interface, 2 Si lie off the contact's own sites, and are counted with it. The bonds from the semiconductor to the contact, up to 1.2 times the sum of the covalent radii, are 6 Si–Si of 2.33 to 2.38 Å. The slab has 29 Å of the semiconductor under 16 Å of the contact. The contact's far face is held on the strained crystal's sites, and is bare. Hydrogen closes every bond of the semiconductor's far face. The learned potential PET-MAD searched over where each crystal ends and how the two lie, with single atoms of Pd and Si added or removed, and r²SCAN relaxed 9 of its lowest structures. The lowest of those was taken. Short anneals with that potential then found no lower arrangement of the same atoms. The search may have missed a lower structure, and kept only abrupt ones, so any mixing or further reaction of the two crystals is left out. The structure wasn't compared with a measured one.", "definitions": "The segregation energy is that of the cell with Sb on the lowest site found at the interface, less that with it on the lowest found in one side's interior, both in place of Si. It is negative where the dopant prefers the interface, which reaches from about 4.6 Å under the boundary to 4.0 Å over it. The boundary is the height at which Si, below, meets PdSi. The energies in sites count from that lowest site at the interface. Every cell is neutral and has one dopant, so in an interior too the dopants form a sheet. Its carriers can pass to the other side, 1 to 2 nm away, so that reference isn't a bulk crystal's at a set Fermi level. The shift is the doped cell's barrier for electrons less the clean cell's, from the electrostatic potential at the deep atoms of each side, so that it includes any band bending in the first 1 to 2 nm. The barrier for holes changes by as much the other way. A barrier lies between the Fermi level and a band edge of bulk Si, and is negative where the Fermi level is in that band. Sb was also tried in place of Pd or as an interstitial, with DFT only where the potential put that near the lowest. Sites that replace different atoms are compared at the chemical potentials that the crystals Si and PdSi set.", "warnings": ["Some of these results are doubtful; see the notes after them."], "dopant_density_in_1e14_per_cm2": 1.3, "segregation_energy_eV": {"from the interior of Si": {"r2SCAN": -0.96, "HSE06": -1.05}, "from the interior of PdSi": {"r2SCAN": -0.81, "HSE06": -0.77}}, "electron_barrier_shift_eV": {"r2SCAN": -0.07, "HSE06": -0.08}, "lowest_site_at_the_interface": {"relaxed_in": "r2SCAN", "place": "the first atomic layer of PdSi", "sort": "in place of Si", "height_over_the_boundary_A": 0.9, "neighbours": "2 Si at 2.56 to 2.75 Å and 4 Pd at 2.63 to 2.98 Å", "replaces_atom": 107}, "partition_energy_eV": {"inside PdSi less inside Si": {"r2SCAN": -0.14, "HSE06": -0.28}}, "barriers_eV": {"r2SCAN": {"clean": {"for electrons": 0.53, "for holes": 0.25}, "doped": {"for electrons": 0.46, "for holes": 0.32}}, "HSE06": {"clean": {"for electrons": 0.71, "for holes": 0.44}, "doped": {"for electrons": 0.63, "for holes": 0.52}}}, "at_a_lower_density_in_r2SCAN": {"dopant_density_in_1e14_per_cm2": 0.65, "segregation_energy_eV": {"from the interior of Si": -0.81, "from the interior of PdSi": -0.79}, "electron_barrier_shift_eV": -0.03, "neighbours_at_the_interface": "2 Si at 2.55 to 2.77 Å and 4 Pd at 2.63 to 2.97 Å"}, "sites": [{"relaxed_in": "r2SCAN", "place": "the interior of Si", "sort": "in place of Si", "height_over_the_boundary_A": -14.5, "neighbours": "4 Si at 2.56 to 2.57 Å", "replaces_atom": 52, "counts_as_the_interface": false, "energy_eV": {"r2SCAN": 0.96, "HSE06": 1.05}, "raises_the_upper_ends_levels_against_the_lowers_by_eV": {"r2SCAN": 0.58}}, {"relaxed_in": "r2SCAN", "place": "the sixth atomic layer of Si", "sort": "in place of Si", "height_over_the_boundary_A": -8.2, "neighbours": "4 Si at 2.56 to 2.57 Å", "replaces_atom": 56, "counts_as_the_interface": false, "energy_eV": {"r2SCAN": 0.83}, "raises_the_upper_ends_levels_against_the_lowers_by_eV": {"r2SCAN": 0.53}}, {"relaxed_in": "r2SCAN", "place": "the third atomic layer of Si", "sort": "in place of Si", "height_over_the_boundary_A": -4.2, "neighbours": "4 Si at 2.56 to 2.64 Å", "replaces_atom": 119, "counts_as_the_interface": true, "energy_eV": {"r2SCAN": 0.51, "HSE06": 0.51}, "electron_barrier_shift_eV": {"r2SCAN": -0.52, "HSE06": -0.66}}, {"relaxed_in": "r2SCAN", "place": "the first atomic layer of Si", "sort": "in place of Si", "height_over_the_boundary_A": -1.0, "neighbours": "4 Si at 2.56 to 2.59 Å", "replaces_atom": 111, "counts_as_the_interface": true, "energy_eV": {"r2SCAN": 0.31}, "electron_barrier_shift_eV": {"r2SCAN": -0.28}}, {"relaxed_in": "r2SCAN", "place": "the first atomic layer of PdSi", "sort": "in place of Si", "height_over_the_boundary_A": 0.9, "neighbours": "2 Si at 2.54 to 2.75 Å and 4 Pd at 2.74 to 2.87 Å", "replaces_atom": 122, "counts_as_the_interface": true, "energy_eV": {"r2SCAN": 0.17}, "electron_barrier_shift_eV": {"r2SCAN": -0.04}}, {"relaxed_in": "r2SCAN", "place": "the first atomic layer of PdSi", "sort": "in place of Si", "height_over_the_boundary_A": 0.9, "neighbours": "2 Si at 2.56 to 2.75 Å and 4 Pd at 2.63 to 2.98 Å", "replaces_atom": 107, "counts_as_the_interface": true, "energy_eV": {"r2SCAN": 0.0, "HSE06": 0.0}, "electron_barrier_shift_eV": {"r2SCAN": -0.07, "HSE06": -0.08}}, {"relaxed_in": "r2SCAN", "place": "the first atomic layer of PdSi", "sort": "in place of Si", "height_over_the_boundary_A": 1.1, "neighbours": "1 Si at 2.56 Å and 4 Pd at 2.65 to 2.74 Å", "replaces_atom": 112, "counts_as_the_interface": true, "energy_eV": {"r2SCAN": 0.05, "HSE06": 0.03}, "electron_barrier_shift_eV": {"r2SCAN": -0.11, "HSE06": -0.11}}, {"relaxed_in": "r2SCAN", "place": "the fourth atomic layer of PdSi", "sort": "in place of Si", "height_over_the_boundary_A": 3.1, "neighbours": "6 Pd at 2.66 to 2.93 Å", "replaces_atom": 138, "counts_as_the_interface": true, "energy_eV": {"r2SCAN": 0.19}, "electron_barrier_shift_eV": {"r2SCAN": 0.01}}, {"relaxed_in": "r2SCAN", "place": "the interior of PdSi", "sort": "in place of Si", "height_over_the_boundary_A": 7.4, "neighbours": "6 Pd at 2.60 to 2.74 Å and 1 Si at 2.82 Å", "replaces_atom": 140, "counts_as_the_interface": false, "energy_eV": {"r2SCAN": 0.81, "HSE06": 0.77}}, {"relaxed_in": "r2SCAN", "place": "the interior of PdSi", "sort": "in place of Si", "height_over_the_boundary_A": 9.6, "neighbours": "6 Pd at 2.62 to 2.72 Å", "replaces_atom": 182, "counts_as_the_interface": false, "energy_eV": {"r2SCAN": 0.83}}], "change_in_an_electrons_potential_energy": {"about": "In r²SCAN, with the dopant on that lowest site: the median over the other atoms in slices of 4 Å, against the deep atoms of Si.", "height_over_the_boundary_A": [-30, -27, -23, -18, -14, -10, -6, -2, 2, 6, 10, 14, 17], "eV": [0.0, 0.0, 0.0, 0.0, 0.0, 0.0, 0.0, -0.01, 0.08, 0.07, 0.07, 0.07, 0.07]}, "structures": {"about": "Cartesian positions in Å, both relaxed in r²SCAN. The doped one has the lowest site at the interface, and began from PET-MAD's relaxed structure. Atoms count from 1.", "cell": [[0.0, 6.6678, 0.0], [-11.5489, 0.0, 0.0], [0.0, 0.0, 61.3548]], "boundary_z": 38.18, "held_atoms": [1, 2, 8, 9, 15, 16, 22, 23, 29, 30, 36, 37, 43, 44, 45, 46, 47, 48, 172, 173, 174, 176, 184, 185, 186, 188, 196, 197, 198, 200, 208, 209, 210, 212], "clean": ["Si -1.926 3.334 7.995", "Si -0.001 4.445 8.755", "Si -0.001 4.446 11.110", "Si -9.625 5.558 11.898", "Si -9.625 5.559 14.256", "Si -7.700 0.002 15.043", "Si -7.700 0.003 17.402", "Si -3.851 0.000 7.995", "Si -1.926 1.111 8.755", "Si -1.926 1.113 11.111", "Si -0.001 2.224 11.898", "Si -0.001 2.225 14.256", "Si -9.625 3.336 15.043", "Si -9.625 3.337 17.401", "Si -9.625 3.334 7.995", "Si -7.700 4.445 8.755", "Si -7.700 4.446 11.110", "Si -5.775 5.557 11.898", "Si -5.775 5.559 14.256", "Si -3.851 0.002 15.043", "Si -3.850 0.003 17.401", "Si -0.001 0.000 7.995", "Si -9.625 1.111 8.755", "Si -9.625 1.113 11.110", "Si -7.700 2.224 11.898", "Si -7.700 2.225 14.256", "Si -5.775 3.336 15.043", "Si -5.775 3.337 17.402", "Si -5.776 3.334 7.995", "Si -3.851 4.445 8.755", "Si -3.851 4.446 11.110", "Si -1.926 5.557 11.898", "Si -1.926 5.559 14.256", "Si -0.001 0.002 15.043", "Si -0.001 0.003 17.402", "Si -7.700 0.000 7.995", "Si -5.776 1.111 8.755", "Si -5.775 1.112 11.111", "Si -3.851 2.224 11.898", "Si -3.851 2.225 14.256", "Si -1.926 3.336 15.043", "Si -1.926 3.337 17.402", "H -1.926 3.334 6.500", "H -3.851 -0.001 6.500", "H -9.625 3.334 6.500", "H -0.001 -0.001 6.500", "H -5.776 3.333 6.500", "H -7.700 -0.001 6.500", "Si -5.775 1.114 18.189", "Si -5.775 1.115 20.547", "Si -3.851 2.227 21.334", "Si -3.851 2.229 23.693", "Si -1.926 3.339 24.480", "Si -1.926 3.341 26.839", "Si -11.547 4.447 27.627", "Si -11.545 4.444 29.986", "Si -9.631 5.577 30.769", "Si -7.700 4.448 18.189", "Si -7.700 4.450 20.547", "Si -5.775 5.560 21.335", "Si -5.775 5.561 23.694", "Si -3.850 0.006 24.477", "Si -3.849 0.007 26.834", "Si -1.927 1.119 27.628", "Si -1.930 1.121 29.988", "Si -0.003 2.219 30.784", "Si -1.926 1.114 18.189", "Si -1.926 1.116 20.547", "Si -0.001 2.226 21.335", "Si -0.001 2.227 23.694", "Si -9.624 3.340 24.477", "Si -9.623 3.341 26.834", "Si -7.702 4.453 27.628", "Si -7.704 4.455 29.988", "Si -5.778 5.553 30.784", "Si -3.851 4.448 18.188", "Si -3.850 4.450 20.547", "Si -1.925 5.560 21.334", "Si -1.925 5.562 23.692", "Si -0.002 0.004 24.483", "Si -0.002 6.673 26.843", "Si -9.625 1.120 27.622", "Si -9.625 1.124 29.979", "Si -7.691 2.227 30.759", "Si -9.625 1.114 18.188", "Si -9.625 1.116 20.547", "Si -7.700 2.227 21.334", "Si -7.699 2.228 23.692", "Si -5.776 3.338 24.483", "Si -5.776 3.339 26.843", "Si -3.851 4.454 27.622", "Si -3.851 4.458 29.979", "Si -1.917 5.561 30.759", "Si -0.001 4.448 18.189", "Si -0.001 4.449 20.547", "Si -9.625 5.561 21.334", "Si -9.625 5.563 23.693", "Si -7.700 0.005 24.480", "Si -7.700 0.007 26.839", "Si -5.773 1.113 27.627", "Si -5.770 1.110 29.986", "Si -3.856 2.243 30.769", "Si -9.635 5.587 33.127", "Si -7.700 0.013 33.917", "Si -7.686 6.671 36.282", "Si -5.719 1.027 37.101", "Si -5.433 0.413 39.387", "Si -0.005 2.212 33.150", "Si -9.611 3.353 33.843", "Si -9.598 3.362 36.170", "Si -7.735 4.469 37.114", "Si -8.080 4.982 39.400", "Si -5.780 5.546 33.150", "Si -3.837 0.019 33.843", "Si -3.824 0.028 36.170", "Si -1.961 1.135 37.114", "Si -2.306 1.648 39.400", "Si -7.686 2.226 33.112", "Si -5.791 3.323 33.984", "Si -5.789 3.310 36.386", "Si -3.845 4.499 36.980", "Si -4.143 4.900 39.253", "Si -1.912 5.560 33.112", "Si -0.016 6.657 33.984", "Si -0.014 6.643 36.386", "Si -9.620 1.165 36.980", "Si -9.918 1.566 39.253", "Si -3.861 2.253 33.127", "Si -1.925 3.347 33.917", "Si -1.911 3.337 36.282", "Si -11.493 4.361 37.101", "Si -11.207 3.747 39.387", "Pd -4.480 2.566 40.236", "Pd -1.830 0.810 43.236", "Pd -0.409 4.994 43.992", "Pd -3.297 6.633 40.865", "Si -4.213 1.601 42.523", "Si -0.886 5.898 41.494", "Si -2.752 5.779 44.770", "Si -2.339 1.685 45.599", "Pd -1.970 4.006 40.276", "Pd -10.531 2.555 43.311", "Pd -9.050 6.651 44.061", "Pd -0.342 1.663 40.860", "Si -1.318 3.245 42.532", "Si -9.581 0.917 41.841", "Si -11.443 0.759 44.762", "Si -11.026 3.394 45.608", "Pd -7.744 0.672 40.276", "Pd -4.756 5.889 43.311", "Pd -3.275 3.317 44.061", "Pd -6.117 4.997 40.860", "Si -7.093 6.579 42.532", "Si -3.806 4.251 41.841", "Si -5.669 4.093 44.762", "Si -5.251 0.060 45.608", "Pd -10.255 5.900 40.236", "Pd -7.604 4.144 43.236", "Pd -6.183 1.660 43.992", "Pd -9.071 3.299 40.865", "Si -9.988 4.935 42.524", "Si -6.660 2.564 41.494", "Si -8.527 2.445 44.770", "Si -8.113 5.019 45.599", "Pd -4.717 2.479 46.387", "Pd -1.850 0.833 49.458", "Pd -0.391 4.988 50.163", "Pd -3.285 6.643 47.084", "Si -4.209 1.606 48.684", "Si -0.909 5.883 47.860", "Si -2.754 5.746 50.933", "Pd -4.707 2.471 52.541", "Pd -3.263 6.639 53.249", "Si -4.197 1.589 54.855", "Si -2.345 1.709 51.794", "Si -0.895 5.871 54.020", "Pd -1.832 4.146 46.391", "Pd -10.503 2.495 49.464", "Pd -9.053 6.657 50.174", "Pd -0.382 1.648 47.083", "Si -1.323 3.267 48.684", "Si -9.568 0.873 47.870", "Si -11.417 0.745 50.932", "Pd -1.819 4.138 52.541", "Pd -0.376 1.638 53.249", "Si -1.310 3.256 54.855", "Si -11.009 3.379 51.796", "Si -9.556 0.870 54.020", "Pd -7.606 0.812 46.391", "Pd -4.729 5.829 49.464", "Pd -3.278 3.323 50.174", "Pd -6.156 4.982 47.083", "Si -7.097 6.600 48.684", "Si -3.794 4.207 47.870", "Si -5.643 4.079 50.932", "Pd -7.594 0.804 52.541", "Pd -6.150 4.972 53.249", "Si -7.085 6.590 54.855", "Si -5.234 0.045 51.796", "Si -3.782 4.204 54.020", "Pd -10.492 5.813 46.387", "Pd -7.624 4.167 49.458", "Pd -6.165 1.654 50.163", "Pd -9.059 3.309 47.084", "Si -9.983 4.940 48.684", "Si -6.683 2.549 47.860", "Si -8.528 2.413 50.933", "Pd -10.481 5.805 52.541", "Pd -9.037 3.305 53.249", "Si -9.972 4.923 54.855", "Si -8.119 5.043 51.794", "Si -6.669 2.537 54.020"], "doped": ["Si -1.926 3.334 7.873", "Si -0.001 4.445 8.633", "Si -0.003 4.452 10.988", "Si -9.628 5.564 11.774", "Si -9.630 5.570 14.131", "Si -7.705 0.014 14.917", "Si -7.707 0.020 17.274", "Si -3.851 0.000 7.873", "Si -1.926 1.111 8.633", "Si -1.928 1.118 10.988", "Si -0.004 2.230 11.774", "Si -0.006 2.236 14.131", "Si -9.630 3.348 14.917", "Si -9.632 3.354 17.274", "Si -9.625 3.334 7.873", "Si -7.700 4.445 8.633", "Si -7.703 4.452 10.988", "Si -5.778 5.564 11.774", "Si -5.780 5.570 14.131", "Si -3.855 0.014 14.917", "Si -3.858 0.020 17.274", "Si -0.001 0.000 7.873", "Si -9.625 1.111 8.633", "Si -9.627 1.118 10.988", "Si -7.703 2.230 11.774", "Si -7.705 2.236 14.131", "Si -5.780 3.348 14.917", "Si -5.782 3.354 17.275", "Si -5.775 3.334 7.873", "Si -3.851 4.445 8.633", "Si -3.853 4.452 10.988", "Si -1.928 5.564 11.774", "Si -1.930 5.570 14.131", "Si -0.006 0.014 14.917", "Si -0.008 0.020 17.275", "Si -7.700 0.000 7.873", "Si -5.775 1.111 8.633", "Si -5.778 1.118 10.988", "Si -3.853 2.230 11.775", "Si -3.855 2.236 14.131", "Si -1.931 3.348 14.917", "Si -1.933 3.354 17.275", "H -1.926 3.334 6.378", "H -3.851 -0.001 6.378", "H -9.625 3.334 6.378", "H -0.001 -0.001 6.378", "H -5.776 3.333 6.378", "H -7.700 -0.001 6.378", "Si -5.783 1.131 18.060", "Si -5.785 1.137 20.417", "Si -3.861 2.250 21.203", "Si -3.864 2.256 23.560", "Si -1.939 3.366 24.345", "Si -1.942 3.371 26.702", "Si -11.563 4.476 27.485", "Si -11.565 4.473 29.839", "Si -9.661 5.610 30.625", "Si -7.708 4.466 18.061", "Si -7.710 4.472 20.419", "Si -5.785 5.584 21.205", "Si -5.788 5.590 23.563", "Si -3.862 0.034 24.347", "Si -3.864 0.041 26.703", "Si -1.942 1.152 27.498", "Si -1.945 1.158 29.859", "Si -0.022 2.257 30.662", "Si -1.933 1.131 18.060", "Si -1.936 1.137 20.418", "Si -0.011 2.248 21.204", "Si -0.013 2.254 23.562", "Si -9.636 3.367 24.342", "Si -9.638 3.372 26.697", "Si -7.719 4.487 27.493", "Si -7.726 4.495 29.852", "Si -5.796 5.602 30.632", "Si -3.858 4.466 18.061", "Si -3.860 4.472 20.418", "Si -1.935 5.583 21.204", "Si -1.938 5.589 23.562", "Si -0.014 0.032 24.352", "Si -0.017 6.705 26.711", "Si -9.642 1.154 27.491", "Si -9.647 1.162 29.848", "Si -7.714 2.269 30.627", "Si -9.632 1.132 18.060", "Si -9.635 1.138 20.417", "Si -7.709 2.249 21.203", "Si -7.711 2.255 23.560", "Si -5.789 3.368 24.349", "Si -5.792 3.375 26.708", "Si -3.865 4.488 27.488", "Si -3.867 4.497 29.844", "Si -1.928 5.594 30.619", "Si -0.008 4.465 18.061", "Si -0.010 4.471 20.419", "Si -9.635 5.584 21.205", "Si -9.638 5.590 23.562", "Si -7.713 0.034 24.349", "Si -7.716 0.041 26.708", "Si -5.788 1.152 27.491", "Si -5.789 1.159 29.848", "Si -3.871 2.283 30.639", "Si -9.681 5.620 32.979", "Si -7.751 0.047 33.746", "Si -7.778 6.709 36.099", "Si -5.777 1.132 36.630", "Sb -5.508 0.528 39.098", "Si -0.026 2.252 33.034", "Si -9.636 3.399 33.734", "Si -9.625 3.423 36.069", "Si -7.769 4.539 37.032", "Si -8.096 4.986 39.368", "Si -5.801 5.612 32.990", "Si -3.835 0.053 33.687", "Si -3.808 0.067 36.010", "Si -1.995 1.202 37.044", "Si -2.285 1.670 39.379", "Si -7.716 2.276 32.981", "Si -5.813 3.398 33.812", "Si -5.819 3.447 36.199", "Si -3.861 4.559 36.894", "Si -4.095 4.835 39.210", "Si -1.916 5.592 32.969", "Si -0.042 6.700 33.874", "Si -0.053 6.698 36.288", "Si -9.663 1.230 36.890", "Si -9.915 1.584 39.187", "Si -3.874 2.299 32.999", "Si -1.944 3.389 33.806", "Si -1.934 3.393 36.179", "Si -11.518 4.414 37.014", "Si -11.204 3.753 39.297", "Pd -4.439 2.616 40.306", "Pd -1.799 0.819 43.260", "Pd -0.386 4.986 43.988", "Pd -3.195 6.584 40.870", "Si -4.173 1.576 42.534", "Si -0.865 5.901 41.492", "Si -2.739 5.773 44.769", "Si -2.324 1.686 45.616", "Pd -1.930 4.000 40.248", "Pd -10.520 2.550 43.311", "Pd -9.042 6.626 44.065", "Pd -0.313 1.655 40.847", "Si -1.308 3.249 42.521", "Si -9.631 0.879 41.849", "Si -11.419 0.753 44.777", "Si -11.011 3.386 45.610", "Pd -7.835 0.668 40.322", "Pd -4.749 5.885 43.296", "Pd -3.261 3.314 44.073", "Pd -6.133 4.899 40.873", "Si -7.086 6.532 42.529", "Si -3.749 4.274 41.853", "Si -5.656 4.071 44.751", "Si -5.238 0.050 45.605", "Pd -10.268 5.886 40.191", "Pd -7.619 4.108 43.255", "Pd -6.175 1.640 43.999", "Pd -9.069 3.294 40.838", "Si -9.980 4.926 42.499", "Si -6.672 2.542 41.511", "Si -8.523 2.411 44.776", "Si -8.108 5.000 45.611", "Pd -4.706 2.472 46.390", "Pd -1.844 0.828 49.460", "Pd -0.386 4.985 50.165", "Pd -3.274 6.634 47.087", "Si -4.202 1.600 48.684", "Si -0.899 5.878 47.863", "Si -2.750 5.744 50.934", "Pd -4.706 2.471 52.541", "Pd -3.263 6.639 53.249", "Si -4.197 1.589 54.855", "Si -2.344 1.707 51.796", "Si -0.895 5.871 54.020", "Pd -1.814 4.144 46.388", "Pd -10.498 2.488 49.473", "Pd -9.046 6.651 50.176", "Pd -0.364 1.642 47.094", "Si -1.316 3.264 48.686", "Si -9.558 0.860 47.879", "Si -11.414 0.740 50.936", "Pd -1.819 4.138 52.541", "Pd -0.376 1.638 53.249", "Si -1.310 3.256 54.855", "Si -11.008 3.377 51.798", "Si -9.556 0.870 54.020", "Pd -7.602 0.792 46.396", "Pd -4.722 5.821 49.463", "Pd -3.273 3.318 50.174", "Pd -6.144 4.974 47.076", "Si -7.088 6.589 48.687", "Si -3.779 4.199 47.869", "Si -5.637 4.076 50.933", "Pd -7.594 0.804 52.541", "Pd -6.150 4.972 53.249", "Si -7.084 6.590 54.855", "Si -5.232 0.042 51.794", "Si -3.782 4.204 54.020", "Pd -10.478 5.798 46.391", "Pd -7.613 4.158 49.458", "Pd -6.159 1.651 50.162", "Pd -9.052 3.292 47.095", "Si -9.976 4.929 48.691", "Si -6.675 2.537 47.858", "Si -8.521 2.410 50.935", "Pd -10.481 5.805 52.541", "Pd -9.037 3.305 53.249", "Si -9.972 4.923 54.855", "Si -8.116 5.039 51.795", "Si -6.669 2.537 54.020"]}, "notes_on_the_results": {"warnings": ["On some of the other sites r²SCAN's Fermi level reaches a band edge, which limits their shifts.", "In r²SCAN a site about halfway to the interior of Si differs from the like site there by −0.13 eV, so that reference depends on its depth or its neighbours."]}, "run_times": ["r²SCAN relaxation in our DFT code, 27 runs (212 atoms): 276 to 538 s each on 16 vCPUs (AMD EPYC, Intel Xeon).", "search of the dopant's sites with the learned potential PET-MAD (212 atoms): 663 s on 16 vCPUs (Intel Xeon).", "r²SCAN single point in our DFT code, 26 runs (212 atoms): 39 to 1,750 s each on 16 vCPUs (AMD EPYC).", "HSE06 single point in our DFT code, 6 runs (212 atoms): 328 to 392 s each on 32 vCPUs (AMD EPYC).", "HSE06 single point in our DFT code, 6 runs (212 atoms): 176 to 271 s each on 16 vCPUs (AMD EPYC).", "r²SCAN relaxation in our DFT code, 4 runs (424 atoms): 631 to 724 s each on 32 vCPUs (AMD EPYC).", "r²SCAN single point in our DFT code, 4 runs (424 atoms): 369 to 824 s each on 32 vCPUs (AMD EPYC).", "r²SCAN band edges of a bulk crystal in our DFT code, 2 runs (2 atoms): 5 s each on 16 vCPUs (AMD EPYC).", "HSE06 band edges of a bulk crystal in our DFT code (2 atoms): 7 s on 16 vCPUs (AMD EPYC)."]}